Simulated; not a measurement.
{"formula": "Sr2SbI", "space_group": "R-3m", "property": "band gap", "method": {"name": "HSE06, without phonons or spin–orbit coupling, but for the values that name the coupling", "program": "dft", "known_error": "In our tests on 150 semiconductors to which it gave 1 to 4 eV, HSE06 missed the measured gap by 0.3 eV on average, and was up to about 1 eV too narrow in ionic ones."}, "notes": ["The change that spin–orbit coupling makes to the gap is from HSE06 made self-consistent with it.", "In our tests on 16 gaps under 4 eV, HSE06 with the coupling was 0.2 eV narrower than measured on average, and it can be 1 eV narrower in an ionic crystal.", "Coordinates of k are in the reciprocal axes of the conventional cell."], "values": {"band_gap_eV": 1.72, "gap_type": "indirect", "valence_top_at": "Γ", "conduction_bottom_at": "zone-boundary point k = (0, 0.5, 1)", "least_direct_gap_eV": 2.01, "least_direct_gap_at": "zone-boundary point k = (0, 0.5, 1)", "band_gap_with_spin_orbit_eV": 1.52, "least_direct_gap_with_spin_orbit_eV": 1.86}, "structure": {"cell": {"a": 4.83, "c": 23.334}, "sites": [["Sr", "6c", 0, 0, 0.2624], ["Sb", "3a", 0, 0, 0], ["I", "3b", 0, 0, 0.5]], "relaxed_in": "r²SCAN+rVV10", "starting_structure": "a calculated one, made by putting other elements into a structure from the Materials Project or the Crystallography Open Database and relaxing it with the learned potential PET-OMat"}, "ground_state": {"method": "r²SCAN+rVV10", "program": "dft", "energy_above_hull_meV_per_atom": 9, "band_gap_eV": 1.39, "band_gap_with_spin_orbit_eV": 1.21, "magnetic_order": "none"}, "notes_on_the_results": {"notes": ["The remaining notes are on the crystal's structure and ground state.", "The crystal lies 9 meV per atom above another structure of this formula, one from OQMD in space group C2/c."]}, "run_times": {"this_property": ["HSE06 single point with band energies (4 atoms, 108 k-points, bands at 2 k-points): 23 s on 16 vCPUs (Intel Xeon).", "HSE06 single point (4 atoms, 36 k-points): 7 s on 16 vCPUs (Intel Xeon).", "HSE06+SOC single point (4 atoms, 36 k-points): 23 s on 16 vCPUs (Intel Xeon).", "Together these used 14 vCPU-minutes."]}}